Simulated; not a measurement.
{"formula": "LiMg2OsH7", "space_group": "P6_3/mmc", "property": "orbital make-up of the electronic states", "method": {"name": "r²SCAN, with Löwdin's projections of the states", "program": "our DFT code", "known_error": "In our tests on 61 crystals, our DFT code and VASP agreed within 0.05 eV on a centre and 1 point on a share nine times in ten, but another choice of orbitals often changes a share by 10 to 60% of itself, and typically moves a centre by 0.1 eV, or by 0.3 for an early metal's d and 0.7 for a metal's p."}, "notes": ["Our DFT code projects the states on free atoms' orbitals, made orthogonal by Löwdin's method, and our own script averages over energy, so counts and shares are approximate.", "A shell's centre is the mean energy of the middle 80% of its filled states, over all its element's atoms, and its marks are the means around their 10% and 90% points. Its count includes its share of the bonds, so a formally empty shell has one too.", "Energies are from the valence-band top, and states are counted down to −12 eV. A shell may have gaps between its marks, so its centre is a mean and needn't be a level. Weight in a distant band can pull a mark far out, and the centre too.", "The shares of the highest filled and the lowest empty state are means over any states that are degenerate with them. Those within 0.3 eV can differ, since a flatter band nearby can outweigh that state.", "The rest of the states lies in shells that aren't named, such as most elements' outer s, or in no orbital, as between the atoms. Most metals' empty p shells aren't projected on, so their neighbours' counts and shares take in part of that weight.", "These states are calculated without spin–orbit coupling, which would split Os 5d.", "The remaining notes are on the crystal's structure and ground state.", "The gap in r²SCAN is typically 20 to 30% too narrow, by our tests.", "With spin–orbit coupling a gap in r²SCAN is usually too narrow, so it needn't be nearer the real one than the gap without."], "values": {"filled_shells": {"Os 5d": {"electrons_per_atom": 7.7, "centre_eV": -1.4, "lower_mark_eV": -4.7, "upper_mark_eV": -0.2}, "H 1s": {"electrons_per_atom": 1.4, "centre_eV": -3.18, "lower_mark_eV": -6.1, "upper_mark_eV": -1.1}}, "shares_within_0.3_eV_of_the_valence_band_top_percent": {"Os 5d": 88, "H 1s": 9, "the rest": 4}, "shares_within_0.3_eV_of_the_conduction_band_bottom_percent": {"H 1s": 31, "Os 5d": 31, "the rest": 39}, "shares_of_the_highest_filled_state_percent": {"Os 5d": 87, "H 1s": 10, "the rest": 3}, "shares_of_the_lowest_empty_state_percent": {"Os 5d": 36, "H 1s": 32, "the rest": 33}}, "structure": {"cell": {"a": 4.696, "c": 10.666}, "sites": [["Li", "2b", 0, 0, 0.25], ["Mg", "4f", "1/3", "2/3", 0.0761], ["Os", "2a", 0, 0, 0], ["H", "2c", "1/3", "2/3", 0.25], ["H", "12k", 0.1656, 0.3312, 0.5963]], "relaxed_in": "r²SCAN", "starting_structure": "a calculated one from the Materials Project"}, "ground_state": {"method": "r²SCAN", "program": "our DFT code", "energy_above_hull_meV_per_atom": 0, "magnetic_order": "none"}, "run_times": {"this_property": ["Our DFT code, r²SCAN single point with density of states (22 atoms, 108 k-points, 1,176-point k-mesh for the density of states): 17 s on 16 vCPUs (Intel Xeon)."]}}